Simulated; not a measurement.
{"formula": "CrH2Cl6", "space_group": "C2/c", "property": "orbital make-up of the electronic states", "method": {"name": "r²SCAN+U+rVV10 (U = 1 eV on Cr), with Löwdin's projections of the states", "program": "our DFT code", "known_error": "In our tests on eleven compounds of Cr to Ni, VASP's U, which acts on other orbitals than our DFT code's, gave the d states 1 to 9 points more of the valence edge, in one made the lowest empty state another band's, and moved the d states' centre up by up to 0.4 eV and the anion's p down by up to 0.6 in the five where those were compared, while another choice of orbitals often changes a share by 10 to 60% of itself."}, "notes": ["Our DFT code projects the states on free atoms' orbitals, made orthogonal by Löwdin's method, and our own script averages over energy, so counts and shares are approximate.", "A shell's centre is the mean energy of the middle 80% of its filled states, over all its element's atoms, and its marks are the means around their 10% and 90% points. Its count includes its share of the bonds, so a formally empty shell has one too.", "Energies are from the valence-band top, and states are counted down to −12 eV, or −17 for Cr 3d and Cl 3p. A shell may have gaps between its marks, so its centre is a mean and needn't be a level. Weight in a distant band can pull a mark far out, and the centre too.", "The U lowers the filled states of the shell that it acts on and raises the empty ones, so these figures depend on its size.", "The shares of the highest filled and the lowest empty state are means over any states that are degenerate with them. Those within 0.3 eV can differ, since a flatter band nearby can outweigh that state.", "The rest of the states lies in shells that aren't named, such as most elements' outer s, or in no orbital, as between the atoms. Most metals' empty p shells aren't projected on, so their neighbours' counts and shares take in part of that weight.", "The remaining notes are on the crystal's structure and ground state.", "In our tests on five chlorides and bromides, the gap in r²SCAN with a U was up to 1.5 eV too narrow.", "r²SCAN+U+rVV10 can choose the wrong magnetic order, or give one to a crystal that really has none."], "caution": "The crystal's structure or ground state is in some doubt; see the notes after the results.", "structure": {"cell": {"a": 12.095, "b": 10.667, "c": 5.899, "beta": 96.5}, "sites": [["Cr", "4e", 0, 0.0936, 0.25], ["H", "8f", 0.1328, 0.4793, 0.4466], ["Cl", "8f", 0.1052, 0.0755, 0.6073], ["Cl", "8f", 0.1181, 0.2253, 0.1318], ["Cl", "8f", 0.1268, 0.4081, 0.6241]], "relaxed_in": "r²SCAN+U+rVV10 (U = 1 eV on Cr)", "starting_structure": "a calculated one from the Alexandria database"}, "values": {"filled_shells": {"Cr 3d": {"electrons_per_atom": 4.5, "centre_eV": -2.9, "lower_mark_eV": -6.0, "upper_mark_eV": -0.8}, "H 1s": {"electrons_per_atom": 0.4, "centre_eV": -5.25, "lower_mark_eV": -5.8, "upper_mark_eV": -4.3}, "Cl 3p": {"electrons_per_atom": 5.3, "centre_eV": -2.12, "lower_mark_eV": -4.5, "upper_mark_eV": -0.6}}, "shares_within_0.3_eV_of_the_valence_band_top_percent": {"Cl 3p": 82, "Cr 3d": 17, "the rest": 1}, "shares_within_0.3_eV_of_the_conduction_band_bottom_percent": {"Cl 3p": 56, "Cr 3d": 42, "the rest": 2}, "shares_of_the_highest_filled_state_percent": {"Cl 3p": 83, "Cr 3d": 16, "the rest": 1}, "shares_of_the_lowest_empty_state_percent": {"Cl 3p": 52, "Cr 3d": 46, "the rest": 2}, "other_spins_edge_below_the_valence_band_top_eV": 0.39, "other_spins_edge_above_the_conduction_band_bottom_eV": 2.25, "top_and_bottom_have_opposite_spins": false}, "ground_state": {"method": "r²SCAN+U+rVV10", "program": "our DFT code", "energy_above_hull_meV_per_atom": 101, "magnetic_order": "ferromagnetic", "kind_of_order_is_decided_in_this_method": false}, "notes_on_the_results": {"notes": ["The remaining notes are on the crystal's structure and ground state.", "The magnetic order is undecided, since the lowest states are too close to rank with confidence.", "The gap depends on the order: in r²SCAN+U+rVV10 and on the same k-points, another state, with opposed spins and no net moment, has a gap that is 0.07 eV wider.", "The electrons with a U may settle in several states, and this is the lowest that a search found in this cell."]}, "run_times": {"this_property": ["Our DFT code, r²SCAN+U+rVV10 single point with density of states (18 atoms, 80 k-points, 490-point k-mesh for the density of states, spin-polarised): 2.5 min on 16 vCPUs (Intel Xeon)."]}}